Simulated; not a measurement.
{"formula": "La2FeCrO6", "space_group": "P2_1/c", "property": "band gap", "method": {"name": "HSE06, without phonons or spin–orbit coupling", "program": "dft", "known_error": "In our tests on 44 magnetic insulators of 3d metals, HSE06 missed the measured gap, mostly an edge of absorption, by 0.7 eV on average, and was usually too wide."}, "notes": ["Excitations within a partly filled d shell can absorb light far below this gap.", "Coordinates of k are in the reciprocal axes of the conventional cell.", "The remaining notes are on the crystal's structure and ground state.", "r²SCAN+U can choose the wrong magnetic order, or give one to a crystal that really has none."], "values": {"band_gap_eV": 3.19, "gap_type": "direct", "valence_top_at": "zone-boundary point k = (0.5, 0.5, −0.5)", "conduction_bottom_at": "zone-boundary point k = (0.5, 0.5, −0.5)", "least_direct_gap_eV": 3.19, "sizes_of_the_largest_moments_within_atomic_spheres_μB": {"Fe": 4.02, "Cr": 2.36}}, "structure": {"cell": {"a": 5.539, "b": 5.546, "c": 9.59, "beta": 125.31}, "sites": [["La", "4e", 0.2438, 0.0298, 0.7501], ["Fe", "2a", 0, 0, 0], ["Cr", "2d", 0.5, 0, 0.5], ["O", "4e", 0.1805, 0.2153, 0.4605], ["O", "4e", 0.2454, 0.7194, 0.4605], ["O", "4e", 0.3262, 0.0137, 0.2522]], "relaxed_in": "r²SCAN+U (U = 2.5 eV on Fe and 1 eV on Cr)", "starting_structure": "a calculated one from the Materials Project"}, "ground_state": {"method": "r²SCAN+U", "program": "dft", "energy_above_hull_meV_per_atom": 9, "band_gap_eV": 2.01, "magnetic_order": "ferrimagnetic"}, "notes_on_the_results": {"notes": ["Both edges belong to the minority spin."]}, "run_times": {"this_property": ["HSE06 single point with band energies (20 atoms, 36 k-points, bands at 8 k-points, spin-polarised): 87 s on 16 vCPUs (AMD EPYC)."]}}